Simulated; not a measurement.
{"formula": "BiAu3O6", "space_group": "C2/m", "property": "electric field gradients and quadrupole couplings", "method": {"name": "r²SCAN", "program": "dft", "known_error": "These runs use's own PAW data, which differ from the ground state's."}, "notes": ["Spin–orbit coupling is left out, which can move the gradients at and beside Bi and Au. In our tests it moved some heavy elements' by next to nothing, and Bi's in Bi₂Se₃ by over half."], "caution": "Some of these results are doubtful; see the notes after them.", "structure": {"cell": {"a": 10.255, "b": 6.961, "c": 4.102, "beta": 94.91}, "sites": [["Bi", "2a", 0, 0, 0], ["Au", "2b", 0, 0.5, 0], ["Au", "4f", 0.25, 0.25, 0.5], ["O", "4i", 0.1521, 0, 0.555], ["O", "8j", 0.1233, 0.286, 0.1115]], "relaxed_in": "r²SCAN", "starting_structure": "a guess, made by putting other elements into another crystal's structure, and relaxing or resizing it with learned potentials"}, "values": {"sites": {"Bi": {"Vzz_1e21_V_per_m2": -29.3, "asymmetry": 0.7, "Vzz_axis": "along b", "isotope": "209Bi", "quadrupole_coupling_size_MHz": 299, "highest_NQR_line_MHz": 47.7}, "Au1": {"Vzz_1e21_V_per_m2": 16.7, "asymmetry": 0.38, "isotope": "197Au", "quadrupole_coupling_size_MHz": 221, "highest_NQR_line_MHz": 113}, "Au2": {"Vzz_1e21_V_per_m2": 13.0, "asymmetry": 0.67, "isotope": "197Au", "quadrupole_coupling_size_MHz": 173, "highest_NQR_line_MHz": 92.6}, "O1": {"Vzz_1e21_V_per_m2": -12.5, "asymmetry": 0.65, "isotope": "17O", "quadrupole_coupling_size_MHz": 7.75, "highest_NQR_line_MHz": 2.17}, "O2": {"Vzz_1e21_V_per_m2": -13.2, "asymmetry": 0.95, "isotope": "17O", "quadrupole_coupling_size_MHz": 8.18, "highest_NQR_line_MHz": 2.18}}}, "ground_state": {"method": "r²SCAN", "program": "dft", "energy_above_hull_meV_per_atom": 0, "magnetic_order": "none"}, "notes_on_the_results": {"notes": ["The gradients are for atoms at rest. Vzz is the tensor's principal value of largest size. A coupling is the size of eQVzz/h, for the isotope's tabulated quadrupole moment Q (Stone, IAEA, INDC(NDS)-0833, 2021, and for Bi arXiv:2503.19488). A site's number counts its element's sites in the structure's order.", "By Löwdin's projections in the DFT code, Bi's p orbital along the axis of Vzz holds 0.54 electrons, and the two across it 0.50 each on average. These counts move charge from anions to cations, so they compare only between sites with like neighbours, and to about 0.03 electron. In our tests an imbalance of under 0.2 electron followed the gradient poorly.", "The gradient at Au1 and Au2 is less sure than the known error says. Those of linear gold(I) were 11 to 38% too small, and those of square-planar gold(III) up to 1.9 mm/s off, most of all where the measured one is near zero.", "Where the asymmetry is near 1, Vzz's sign and axis say little.", "The remaining notes are on the crystal's structure and ground state.", "The crystal's relaxation began in space group P-1 with 10 atoms in the primitive cell, and ended within 0.03 Å of the higher symmetry of space group C2/m.", "In r²SCAN, a gap as narrow as this crystal's is often half the real one, or less."]}, "run_times": {"this_property": ["r²SCAN single point with electric field gradients (10 atoms, 288 k-points): 40 s on 4 vCPUs (Intel Xeon).", "r²SCAN single point (10 atoms, 288 k-points): 10 s on 16 vCPUs (AMD EPYC).", "Together these used 5.3 vCPU-minutes."]}}